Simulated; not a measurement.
{"formula": "ZnSnP2", "space_group": "I-42d", "property": "the elastic constants, and the bulk, shear and Young's moduli", "method": {"name": "small strains, starting from the crystal as relaxed in MS2", "program": "VASP 6.6.1", "run_in": "MS2", "as_run": ["VASP strained the relaxed crystal, in MS2."], "in_general": "The cell is strained slightly along each independent direction, its atoms are relaxed, and the elastic constants are read from the stresses, in the ground state's own method and magnetic order. The moduli are Hill's means for a dense polycrystal at 0 K. They say how a perfect crystal gives at first, and nothing of when it yields or breaks. Our DFT code, VASP or ABINIT gives the forces and stresses, and our own scripts fit the constants to them. Outside our DFT code they also relax the atoms, and they correct VASP's stress for its cutoff."}, "notes": ["VASP strained the relaxed crystal, in MS2."], "values": {"bulk_modulus_in_GPa": 73, "shear_modulus_in_GPa": 41, "Young's_modulus_in_GPa": 104}, "structure": {"cell": {"a": 5.66, "c": 11.36}, "sites": [["Zn", "4a", 0, 0, 0], ["Sn", "4b", 0, 0, 0.5], ["P", "8d", 0.2261, 0.25, 0.125]], "relaxed_in": "MS2", "starting_structure": "a calculated one from the Materials Project"}, "notes_on_the_results": {"notes": ["Elastic constants in GPa (atoms relaxed under strains of about 1%, x along a and y in the plane of a and b): C₁₁ = 108, C₁₂ = 54.5, C₁₃ = 54.4, C₃₃ = 111, C₄₄ = 53.9, C₆₆ = 53.6.", "A polycrystal, by Hill's mean: bulk modulus 72.8 GPa, shear modulus 41.1 GPa, Young's modulus 104 GPa, Poisson's ratio 0.26."]}, "run_times": {"this_calculation": ["The learned potential PET-OMat, finite-difference Hessian to precondition DFT's relaxation, 4 runs (8 atoms): 7 to 12 s each on 4 vCPUs (Intel Xeon), summing to 41 s.", "VASP, MS2 relaxation in a fixed cell for the elastic constants, 4 runs (8 atoms, 5×5×5 k-mesh, 3 steps): 5.5 to 6.8 min each on 16 vCPUs, summing to 24 min.", "Together these used 6.5 vCPU-hours."]}}